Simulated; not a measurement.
{"material": "GaN with Ca on 12.5% of the cation sites and Zr on 12.5% of the cation sites, stress-free", "wanted": "its permittivity, stiffness and piezoelectric constants", "series": ["GaN with 6 X on cation sites and 6 Zr on cation sites, in a cell of 48 formula units, stress-free: the element X changes", "GaN with 6 Ca on cation sites and 6 X on cation sites, in a cell of 48 formula units, stress-free: the element X changes", "GaN with n Ca on cation sites and n Zr on cation sites, in a cell of 48 formula units, stress-free: the number n changes"], "method": "Plane-wave PAW DFT in our DFT code, at 0 K, in a neutral periodic cell of 48 formula units, Ga36Ca6Zr6N48, with a smooth cutoff centred at 570 eV (510 in HSE06). Structures were searched with the learned potential PET-MAD, and relaxed on the forces of r²SCAN+rVV10. The cations are in one fixed quasi-random arrangement. The cell's a and c are relaxed, and it keeps its hexagonal shape. Values in r²SCAN, PBEsol, LDA and HSE06 are each relaxed again in that functional, on its own lattice. Gaps are between the last filled and the first empty level on four k-points that include Γ, after a search for lower electronic states. Optical permittivities and Born charges are by perturbation theory, on k-points that our DFT code refines. The ions' harmonic response, the stiffness and the Berry phases are by finite differences on a shifted 2×2×2 k-mesh, and in HSE06 on those four points.", "definitions": "Permittivities are relative and at fixed strain, stiffnesses are at fixed field, and piezoelectric constants are the proper ones. All are those of one domain, with no part from moving walls, hopping defects or a change of phase. Axis 3 is c, from a cation to the anion that it bonds along c, and the tensors are averaged about it. d33f = e33/C33 and e31f = e31 − e33·C13/C33 are a clamped film's, kt² = e33²/(e33² + ε₀·ε33·C33), and the sound speed is the longitudinal one at open circuit. The effective polar frequency is that at which one vibration with all the Born charges' strength would give the ions' part of the permittivity. The shifts are means along axis 3, for a field or a strain along it, and linearity is tested only there. Coordinations are Hoppe's effective ones.", "known_errors": ["Mean errors of r²SCAN+rVV10 against measurements at room temperature, with marks that were set beforehand: undoped wurtzites' stiffness, 5% on 15 values (mark 10%); undoped wurtzites' piezoelectric constants, 17% on 6 values (mark 20%); undoped wurtzites' static permittivity, 8% on 5 values (mark 15%); d33 in wurtzite alloys other than AlScN, 57% on 4 values (mark 30%), which misses; their gain in d33, 37% on 6 changes with doping (mark 50%); wurtzites' optical permittivity, 12% on 11 values (mark 10%) and 37% on 5 changes with doping (mark 50%), which misses.", "For GaN alone, the sizes were off by these amounts: static permittivity +0 to +1% (2 values); stiffness −2 to +5% (5 values); optical permittivity +1% (1 value).", "Most alloys' measured values are films' or resonators', and laboratories differ by up to about half, so that error may not all be the method's. Strained films, GaN's piezoelectric constants and hosts other than AlN, GaN and ZnO weren't checked against measurements.", "Against denser k-meshes, in three alloys, the semilocal permittivities, stiffnesses and e33 moved by 0.2% at most, and the shears' e by under 2%.", "In 8 polar cells VASP, along our DFT code's patterns of shifts, differed on average by 12.6% in the ions' part of ε33, 1.2% in e33 and 0.3% in C33.", "In 12 nitride alloys, the standard deviation between two or three quasi-random arrangements was 0 to 8% in e33, 1 to 12% in d33f and 0 to 5% in ε33."], "phases": {"wurtzite": {"static_permittivity_33": {"r²SCAN+rVV10": 13.28, "r²SCAN": 13.37, "PBEsol": 14.12, "LDA": 13.71, "HSE06": 12.96}, "static_permittivity_11": {"r²SCAN+rVV10": 11.1, "r²SCAN": 11.19, "PBEsol": 11.77, "LDA": 11.41, "HSE06": 10.73}, "optical_permittivity_33": {"r²SCAN+rVV10": 6.01, "r²SCAN": 5.98, "PBEsol": 6.6, "LDA": 6.47, "HSE06": 5.56}, "optical_permittivity_11": {"r²SCAN+rVV10": 5.85, "r²SCAN": 5.83, "PBEsol": 6.4, "LDA": 6.28, "HSE06": 5.42}, "e33_C_per_m2": {"r²SCAN+rVV10": 1.45, "r²SCAN": 1.35, "PBEsol": 1.42, "LDA": 1.55, "HSE06": 1.37}, "e31_C_per_m2": {"r²SCAN+rVV10": -0.5, "r²SCAN": -0.46, "PBEsol": -0.49, "LDA": -0.54, "HSE06": -0.46}, "e15_C_per_m2": {"r²SCAN+rVV10": -0.28, "r²SCAN": -0.25, "PBEsol": -0.27, "LDA": -0.3, "HSE06": -0.25}, "d33_pm_per_V": {"r²SCAN+rVV10": 9.6, "r²SCAN": 8.7, "PBEsol": 9.9, "LDA": 10.5, "HSE06": 8.7}, "d31_pm_per_V": {"r²SCAN+rVV10": -3.9, "r²SCAN": -3.6, "PBEsol": -4.1, "LDA": -4.3, "HSE06": -3.5}, "d15_pm_per_V": {"r²SCAN+rVV10": -3.9, "r²SCAN": -3.5, "PBEsol": -4.0, "LDA": -4.2, "HSE06": -3.3}, "d33f_pm_per_V": {"r²SCAN+rVV10": 5.96, "r²SCAN": 5.57, "PBEsol": 6.16, "LDA": 6.38, "HSE06": 5.59}, "e31f_C_per_m2": {"r²SCAN+rVV10": -1.17, "r²SCAN": -1.06, "PBEsol": -1.14, "LDA": -1.28, "HSE06": -1.06}, "thickness_coupling_kt2_percent": {"r²SCAN+rVV10": 6.9, "r²SCAN": 6.0, "PBEsol": 6.6, "LDA": 7.5, "HSE06": 6.3}, "C33_GPa": {"r²SCAN+rVV10": 244, "r²SCAN": 243, "PBEsol": 231, "LDA": 243, "HSE06": 245}, "C11_GPa": {"r²SCAN+rVV10": 267, "r²SCAN": 265, "PBEsol": 254, "LDA": 269, "HSE06": 272}, "C12_GPa": {"r²SCAN+rVV10": 132, "r²SCAN": 127, "PBEsol": 125, "LDA": 135, "HSE06": 128}, "C13_GPa": {"r²SCAN+rVV10": 111, "r²SCAN": 107, "PBEsol": 106, "LDA": 115, "HSE06": 108}, "C44_GPa": {"r²SCAN+rVV10": 72, "r²SCAN": 73, "PBEsol": 68, "LDA": 71, "HSE06": 76}, "sound_speed_along_c_km_per_s": {"r²SCAN+rVV10": 6.9, "r²SCAN": 6.88, "PBEsol": 6.71, "LDA": 6.82, "HSE06": 6.92}, "gap_eV": {"r²SCAN+rVV10": 1.59, "r²SCAN": 1.6, "PBEsol": 1.21, "LDA": 1.36, "HSE06": 2.41}, "lattice_constants_A": {"r²SCAN+rVV10": [3.316, 5.248], "r²SCAN": [3.323, 5.263], "PBEsol": [3.317, 5.252], "LDA": [3.287, 5.202], "HSE06": [3.323, 5.257]}, "what_explains_them_in_r²SCAN+rVV10": {"c_over_a": 1.583, "mean_u": 0.3848, "least_and_most_buckling_of_a_column_A": [0.3, 0.74], "volume_per_cation_site_A3": 24.99, "density_g_per_cm3": 5.496, "by_element": {"Ga": {"coordination": 3.9, "bond_A": 1.958, "bader_charge_e": 1.64, "born_charge_11_33_e": [2.71, 2.8], "shift_against_N_pm_per_MV_per_cm": 0.29, "shift_against_N_pm_per_percent_of_strain": 0.72}, "Zr": {"coordination": 4.0, "bond_A": 2.07, "bader_charge_e": 2.29, "born_charge_11_33_e": [3.78, 4.18], "shift_against_N_pm_per_MV_per_cm": 0.48, "shift_against_N_pm_per_percent_of_strain": 2.51}, "Ca": {"coordination": 4.0, "bond_A": 2.276, "bader_charge_e": 1.45, "born_charge_11_33_e": [2.16, 2.28], "shift_against_N_pm_per_MV_per_cm": 0.43, "shift_against_N_pm_per_percent_of_strain": 2.64}, "N": {"coordination": 3.7, "bond_A": 1.983, "bader_charge_e": -1.69, "born_charge_11_33_e": [-2.77, -2.91]}}, "largest_shear_stress_that_the_held_shape_leaves_GPa": 1.1, "effective_polar_frequency_11_33_per_cm": [504, 449], "ions'_part_of_the_permittivity_33": {"linear": 7.27, "between fields of ±1 MV/cm": 7.27}, "with_the_ions_clamped": {"e33_C_per_m2": -0.81, "C33_GPa": 373}, "ions'_part_of_e33_C_per_m2": {"linear": 2.26, "between strains of ±0.5%": 2.26}}}}, "changes": {"from": "GaN, stress-free", "the wurtzite phase's static permittivity along c": {"r²SCAN+rVV10": 2.74, "r²SCAN": 2.74, "PBEsol": 2.93, "LDA": 3.01, "HSE06": 2.68, "methods_agree_on_the_sign": "yes"}, "the wurtzite phase's e33, in C/m²": {"r²SCAN+rVV10": 0.66, "r²SCAN": 0.62, "PBEsol": 0.67, "LDA": 0.74, "HSE06": 0.6, "methods_agree_on_the_sign": "yes"}, "the wurtzite phase's d33 with its plane clamped, in pm/V": {"r²SCAN+rVV10": 4.0, "r²SCAN": 3.75, "PBEsol": 4.2, "LDA": 4.4, "HSE06": 3.67, "methods_agree_on_the_sign": "yes"}, "the wurtzite phase's thickness coupling kt², in %": {"r²SCAN+rVV10": 5.3, "r²SCAN": 4.6, "PBEsol": 5.1, "LDA": 5.8, "HSE06": 4.7, "methods_agree_on_the_sign": "yes"}, "the wurtzite phase's C33, in GPa": {"r²SCAN+rVV10": -160, "r²SCAN": -156, "PBEsol": -151, "LDA": -166, "HSE06": -156, "methods_agree_on_the_sign": "yes"}}, "r²SCAN+rVV10_structure_of_the_wurtzite_phase": {"cell_A": [[9.948, 0.0, 0.0], [0.0, 11.488, 0.0], [0.0, 0.0, 10.496]], "fractional_positions": {"Ga": "0.9965 0.0017 0.9978; 0.1602 0.2532 0.0010; 0.0008 0.1620 0.2514; 0.1593 0.4094 0.2506; 0.9957 0.9995 0.5035; 0.1525 0.2550 0.5029; 0.9947 0.1684 0.7489; 0.1545 0.4157 0.7489; 0.9982 0.4979 0.9957; 0.9989 0.6705 0.2587; 0.1583 0.9249 0.2607; 0.9927 0.5003 0.5073; 0.1531 0.7541 0.5077; 0.9897 0.6643 0.7441; 0.1609 0.9157 0.7450; 0.3287 0.1742 0.2624; 0.5047 0.4087 0.2614; 0.5097 0.2484 0.5028; 0.3269 0.4935 0.0117; 0.5058 0.7444 0.9971; 0.5086 0.9272 0.2606; 0.5141 0.7519 0.5030; 0.5033 0.9054 0.7463; 0.8367 0.2479 0.9946; 0.6707 0.1581 0.2589; 0.6745 0.9956 0.5074; 0.8345 0.2441 0.5054; 0.6735 0.1649 0.7426; 0.8370 0.4145 0.7506; 0.6701 0.5016 0.9962; 0.8343 0.7505 0.9945; 0.8364 0.9246 0.2553; 0.6792 0.5011 0.5087; 0.8374 0.7544 0.5042; 0.6803 0.6694 0.7476; 0.8424 0.9153 0.7488", "Zr": "0.1479 0.7516 0.9950; 0.5038 0.2597 0.0062; 0.3306 0.6716 0.2353; 0.3252 0.4937 0.4858; 0.8389 0.4106 0.2465; 0.6737 0.6726 0.2466", "Ca": "0.3332 0.0008 0.0023; 0.3355 0.0000 0.4847; 0.3258 0.1620 0.7358; 0.5037 0.4185 0.7418; 0.3360 0.6742 0.7530; 0.6708 0.9966 0.9829", "N": "0.9994 0.0030 0.1877; 0.1593 0.2497 0.1906; 0.9965 0.1637 0.4377; 0.1413 0.4158 0.4332; 0.9994 0.0061 0.6891; 0.1357 0.2623 0.6838; 0.9989 0.1671 0.9396; 0.1623 0.4194 0.9429; 0.0074 0.5078 0.1863; 0.1532 0.7593 0.1954; 0.9947 0.6620 0.4425; 0.1382 0.9060 0.4384; 0.9950 0.5013 0.6926; 0.1398 0.7544 0.6910; 0.9839 0.6546 0.9338; 0.1464 0.9144 0.9335; 0.3327 0.0044 0.2299; 0.5056 0.2470 0.2081; 0.3287 0.2050 0.4435; 0.5193 0.4191 0.4466; 0.3331 0.9688 0.6992; 0.5214 0.2374 0.6789; 0.3295 0.1937 0.9530; 0.4980 0.4337 0.9623; 0.3326 0.4870 0.2106; 0.5043 0.7618 0.1900; 0.3314 0.6766 0.4385; 0.5306 0.9040 0.4385; 0.3050 0.4912 0.6707; 0.5295 0.7475 0.6806; 0.3297 0.6609 0.9900; 0.4970 0.8883 0.9266; 0.6712 0.0006 0.2019; 0.8340 0.2398 0.1869; 0.6732 0.1624 0.4430; 0.8348 0.4118 0.4424; 0.6756 0.9967 0.6968; 0.8347 0.2515 0.6901; 0.6734 0.1884 0.9277; 0.8347 0.4150 0.9466; 0.6637 0.4967 0.1906; 0.8456 0.7576 0.1874; 0.6783 0.6621 0.4400; 0.8362 0.9157 0.4424; 0.6955 0.5117 0.6888; 0.8367 0.7539 0.6883; 0.6723 0.6632 0.9459; 0.8575 0.9027 0.9318"}}, "run_times": ["one phase's search with PET-MAD, and its r²SCAN+rVV10 relaxations in our DFT code, 2 runs (96 atoms): 184 to 255 s each on 8 vCPUs (AMD EPYC).", "r²SCAN+rVV10 relaxations and responses to fields and strains, for 1 phase, in our DFT code (96 atoms): 135 s on one H200.", "the phases relaxed again in r²SCAN, in our DFT code, with steps from PET-MAD (96 atoms): 45 s on 8 vCPUs (AMD EPYC).", "r²SCAN relaxations and responses to fields and strains, for 1 phase, in our DFT code (96 atoms): 83 s on one H200.", "the phases relaxed again in PBEsol, in our DFT code, with steps from PET-MAD (96 atoms): 39 s on 8 vCPUs (AMD EPYC).", "PBEsol relaxations and responses to fields and strains, for 1 phase, in our DFT code (96 atoms): 72 s on one H200.", "the phases relaxed again in LDA, in our DFT code, with steps from PET-MAD (96 atoms): 66 s on 8 vCPUs (AMD EPYC).", "LDA relaxations and responses to fields and strains, for 1 phase, in our DFT code (96 atoms): 63 s on one H200.", "HSE06 relaxations and responses to fields and strains, for 1 phase, in our DFT code (96 atoms): 214 s on one H200."]}